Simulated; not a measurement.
{"formula": "Ac3Cu2CmO8", "space_group": "P4mm", "property": "magnetic ground state among collinear orders", "method": {"name": "r²SCAN+U (U = 3 eV on Cu)", "program": "dft", "known_error": "It can choose the wrong order, or give one to a crystal that really has none, and on three antiferromagnets of divalent Cu in our tests, r²SCAN with a U made the strongest coupling 1.3 to 1.9 times the measured one."}, "notes": ["The moments are spins alone, and a site's is that within a sphere whose radius is about 0.4 of its atom's shortest bond.", "A label such as Cu1 counts that element's sites, in the structure's order.", "The values with spin–orbit coupling rest on a further run, with no atom moved and the spins started along c. All the others leave it out.", "Nearly all the compounds of Cm from which the hull is built are copies of like elements' compounds, so a missing competing phase is likelier than usual.", "The fillings of the 5f orbitals in these states weren't compared, so some of the difference between them may not be a coupling of the spins."], "caution": "Some of these results are doubtful; see the notes after them.", "values": {"magnetic_order": "antiferromagnetic", "kind_of_order_is_decided_in_this_method": true, "net_moment_μB_per_formula_unit": 0.0, "site_moments_μB": {"Cu1": [0.55, -0.55], "Cu2": [0.47, -0.47], "Cm": [6.33, -6.33]}, "with_spin_orbit": {"sizes_of_spin_moments_μB": {"Cu": 0.49, "Cm": 6.11}}, "without_it_on_the_same_k_points": {"sizes_of_spin_moments_μB": {"Cu": 0.51, "Cm": 6.33}}, "list_of_orders": [{"order": "the ground state's order (spins opposed in half of the Cm–Cu1 pairs at 3.32 Å, all of the Cu1–Cu1 pairs at 4.05 Å, all of the Cu2–Cu2 pairs at 4.05 Å and all of the Cm–Cu2 pairs at 4.49 Å)", "energy_meV_per_magnetic_atom": -76}, {"order": "spins opposed in half of the Cm–Cu1 pairs at 3.32 Å, all of the Cu1–Cu1 pairs at 4.05 Å, all of the Cu2–Cu2 pairs at 4.05 Å and none of the Cm–Cu2 pairs at 4.49 Å", "energy_meV_per_magnetic_atom": -76}, {"order": "spins opposed in half of the Cm–Cu1 pairs at 3.32 Å, half of the Cu1–Cu1 pairs at 4.05 Å, half of the Cu2–Cu2 pairs at 4.05 Å and none of the Cm–Cu2 pairs at 4.49 Å", "energy_meV_per_magnetic_atom": -34}, {"order": "parallel spins (no moment on Cu)", "energy_meV_per_magnetic_atom": 0}]}, "structure": {"cell": {"a": 4.049, "c": 12.921}, "sites": [["Cu", "1a", 0, 0, 0], ["Cu", "1b", 0.5, 0.5, 0.4809], ["Ac", "1a", 0, 0, 0.3327], ["Ac", "1a", 0, 0, 0.6322], ["Ac", "1b", 0.5, 0.5, 0.8443], ["Cm", "1b", 0.5, 0.5, 0.1332], ["O", "2c", 0.5, 0, 0.2244], ["O", "2c", 0.5, 0, 0.4799], ["O", "2c", 0.5, 0, 0.738], ["O", "2c", 0.5, 0, 0.996]], "relaxed_in": "r²SCAN+U (U = 3 eV on Cu)", "starting_structure": "a guess, made by putting other elements into another crystal's structure, with its cell estimated from like compounds, by learned potentials and a fit to DFT's volumes"}, "ground_state": {"method": "r²SCAN+U", "program": "dft", "energy_above_hull_meV_per_atom": 36}, "notes_on_the_results": {"notes": ["By their coarse meshes of k-points, the list's energies can be several meV off.", "Spins are opposed in half of the Cm–Cu1 pairs at 3.34 Å and in all of the Cm–Cm pairs at 4.05 Å. The spins form alternating (110) layers, 2.9 Å apart. The pairs that O bridges at over 140° are Cu–O–Cu at 4.05 Å (177 to 179°), all opposed.", "This is the lowest state found from 16 collinear starts. The list's distances and energies, per magnetic atom, are from rougher runs with fewer k-points, on the structure relaxed from parallel spins. With the two compared states relaxed and with the full k-points, this state lies 84 meV per magnetic atom below parallel spins. The list leaves out further states, from −33 up. The atoms that count as magnetic here are half of the Cu and all of the Cm.", "The electrons with a U may settle in several states, and this is the lowest that a search found in this cell.", "The crystal comes out as a metal with its U, which suits insulators: a U favours moments, and an order of charges or orbitals that would open a gap can be missed.", "Spin–orbit coupling takes the ground state's density of states at the Fermi level from 0.20 to 0.32 per eV per atom."]}}